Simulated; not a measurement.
{"formula": "C9H8F7NSi", "space_group": "P-1", "property": "refractive index and optical absorption", "method": {"name": "r²SCAN+rVV10 by independent particles, moved to HSE06's gap, without excitons, local fields, phonons or spin–orbit coupling", "program": "dft", "known_error": "In our tests on three crystals of molecules or rare-gas atoms the refractive index was 6 to 9% too high, partly because their relaxed cells are denser than the measured ones."}, "notes": ["Local fields, which are strong in a molecule or a molecular ion, would lower the index most along its bonds, and can halve the birefringence.", "The onsets rest on HSE06's gap, which is too narrow in such crystals, and leave out excitons, which lower a real edge and so take back much of that error, or reverse it. In our two tests, that gap lay 0.3 and 0.4 eV above the measured edge of absorption.", "Coordinates of k are in the reciprocal axes of the conventional cell.", "The remaining notes are on the crystal's structure and ground state.", "In a crystal of molecules, the gap in r²SCAN+rVV10 was typically 35 to 45% narrower than by G₀W₀ in our tests."], "caution": "The crystal's structure or ground state is in some doubt; see the notes after the results.", "structure": {"cell": {"a": 5.382, "b": 10.88, "c": 9.993, "alpha": 69.49, "beta": 81.95, "gamma": 74.74}, "sites": [["N", "2i", 0.215, 0.4449, 0.3305], ["H", "2i", -0.1553, 0.6742, 0.4579], ["H", "2i", 0.119, 0.4544, 0.7835], ["H", "2i", -0.022, 0.7156, 0.5852], ["H", "2i", 0.0961, 0.4333, 0.1392], ["H", "2i", 0.1282, 0.5665, 0.5409], ["H", "2i", 0.4441, 0.2708, 0.2851], ["H", "2i", 0.5598, 0.3171, 0.4144], ["H", "2i", 0.587, 0.4115, 0.2312], ["Si", "2i", 0.2057, 0.6561, 0.0822], ["C", "2i", -0.0567, 0.6319, 0.558], ["C", "2i", -0.0009, 0.0014, 0.7115], ["C", "2i", 0.0864, 0.5061, 0.1949], ["C", "2i", 0.1015, 0.1082, 0.8624], ["C", "2i", 0.1271, 0.7929, 0.1636], ["C", "2i", 0.2312, 0.9018, 0.3172], ["C", "2i", 0.1671, 0.0063, 0.802], ["C", "2i", 0.2885, 0.8008, 0.256], ["C", "2i", 0.4641, 0.3566, 0.314], ["F", "2i", 0.0787, 0.7167, 0.9315], ["F", "2i", 0.0569, 0.9053, 0.6523], ["F", "2i", 0.2695, 0.1083, 0.9493], ["F", "2i", 0.3938, 0.9078, 0.4026], ["F", "2i", 0.3873, 0.9132, 0.8318], ["F", "2i", 0.5105, 0.7079, 0.2892], ["F", "2i", 0.4907, 0.3759, 0.9518]], "relaxed_in": "r²SCAN+rVV10", "starting_structure": "a measured one from the Crystallography Open Database"}, "values": {"refractive_index_at_long_wavelengths": 1.61, "electronic_permittivity": 2.6, "refractive_index_at_589_nm": 1.64, "refractive_index_at_589_nm_by_polarisation": {"at 56° from a": 1.48, "at 35° from a": 1.7, "at 27° from b": 1.72}, "birefringence_at_long_wavelengths": 0.213, "birefringence_at_589_nm": 0.238, "abbe_number": 32, "onset_of_direct_absorption_at_1_per_μm_eV": 4.06, "onset_above_band_gap_eV": 0.18, "onset_of_direct_absorption_at_10_per_μm_eV": 5.35, "direct_absorption_at_589_nm_per_μm": 0, "efficiency_of_an_ideal_solar_cell_0.5_μm_thick_by_direct_absorption_percent": 0.0}, "ground_state": {"method": "r²SCAN+rVV10", "program": "dft", "energy_above_hull_meV_per_atom": 443, "magnetic_order": "none"}, "notes_on_the_results": {"notes": ["Every transition is moved up by 0.97 eV, which makes the least direct gap 3.97 eV, as in HSE06. The band gap in HSE06 is 3.88 eV, and without phonons nothing is absorbed between the two.", "The transition across r²SCAN+rVV10's least direct gap, at the zone-boundary point k = (0.5, 0.5, 0.5), is forbidden or nearly so: its Kane energy 2|p|²/m is under 0.01 eV. The first transition at that point whose mean Kane energy is 1 eV or more lies 1.41 eV higher.", "Some polarisation reaches 1 per μm at 4.03 eV, and each has done so by 5.33 eV. But they don't all reach it at once until 6.08 eV.", "Up to 11 eV, the mean ε₂, smoothed by 0.1 eV, has a peak of 3.1 at 6.0 eV.", "The remaining notes are on the crystal's structure and ground state.", "The crystal's relaxation moved far from the starting structure.", "Its volume ends 11% smaller and its cell's a ends 9% shorter than in the measured structure from which it began. The calculation leaves out thermal and zero-point expansion."]}, "run_times": {"this_property": ["HSE06 single point with band energies (52 atoms, 24 k-points, bands at 4 k-points): 40 s on 32 vCPUs (Intel Xeon).", "r²SCAN+rVV10 single point with independent-particle optics (52 atoms, 36 k-points, 18-point k-mesh for the optics, 229 bands, k·p interpolation between the k-points): 2.5 min on 16 vCPUs (Intel Xeon).", "r²SCAN+rVV10 single point with independent-particle optics (52 atoms, 36 k-points, 1 k-point for the optics, 74 empty bands): 41 s on 16 vCPUs (Intel Xeon).", "Together these used 71 vCPU-minutes."]}}